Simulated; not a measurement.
{"series": "Capture at the (+2/+1) level of Be_Al in wurtzite AlN, alone and with a neighbouring defect", "what_changes": "the neighbour", "about": "These values are gathered from the members' own records, and the series may have further members that aren't given here. A pair of members is compared in the methods that have both. The methods disagree on it if two put it in opposite orders, each by more than any stated margin, and it's otherwise too close to tell if one is within that margin. Signs are counted likewise. A percentage is null where the mean size is within the margin. Agreement between methods doesn't show that they're right.", "quantities": [{"quantity": "the level above the valence band, in eV", "methods_and_checks": ["DFT, in supercells of 120 to 224 sites, with the screened hybrid HSE06, r²SCAN with 1/ε∞ of exact exchange (DD-r²SCAN), the middle-range hybrid HISS and plain r²SCAN. Each has its own band edges and its own curves, along the line between the two charges' minima. A small v is a vacancy. HSE06's levels passed their lab check, missing 55 measured ones, mostly in Si, Ge and GaN, by 0.13 eV on average (10% of the gap), while HISS's and r²SCAN's failed it. HSE06's differences within a host missed by 0.14 eV, nearly their own mean size, its only three in oxides were about 0.4 eV too shallow, and no gate oxide or silicon nitride was checked."], "members": [{"member": "Be_Al–v_Al", "note": "Its own record has further notes. The search for starts, in HSE06 or r²SCAN, met a state well under its own lowest Be_Al–v_Al(+2), at this charge or another, in which the host had rearranged further or another defect had formed. That state wasn't taken as a start. The search for starts, in HSE06 or r²SCAN, met a state well under its own lowest Be_Al–v_Al(+1), at this charge or another, in which the host had rearranged further or another defect had formed. That state wasn't taken as a start.", "HSE06": 0.84, "DD-r²SCAN": 1.42, "HISS": 1.38, "r²SCAN": 0.26}, {"member": "Be_Al–v_N", "HSE06": 1.59, "DD-r²SCAN": 2.05, "HISS": 2.1, "r²SCAN": 0.94}, {"member": "Be_Al–Ca_Al", "note": "Its own record has further notes. The search for starts, in HSE06 or r²SCAN, met a state well under its own lowest Be_Al–Ca_Al(+2), at this charge or another, in which the host had rearranged further or another defect had formed. That state wasn't taken as a start.", "DD-r²SCAN": 0.64, "HISS": 0.55}]}, {"quantity": "the mean of the two charges' relaxation energies, in eV", "methods_and_checks": ["DFT, in supercells of 120 to 224 sites, with the screened hybrid HSE06, r²SCAN with 1/ε∞ of exact exchange (DD-r²SCAN), the middle-range hybrid HISS and plain r²SCAN. Each has its own band edges and its own curves, along the line between the two charges' minima. A small v is a vacancy. These missed their lab check: 20 in HSE06, mostly in GaN, were too large by 0.17 eV on average (53% of their mean), as an offset and not a factor, though changes within a host were good to 28%."], "members": [{"member": "Be_Al–v_Al", "note": "Its own record has further notes.", "HSE06": 0.73, "DD-r²SCAN": 0.82, "HISS": 0.88, "r²SCAN": 0.56}, {"member": "Be_Al–v_N", "HSE06": 1.3, "DD-r²SCAN": 1.35, "HISS": 1.39, "r²SCAN": 1.25}, {"member": "Be_Al–Ca_Al", "note": "Its own record has further notes.", "HSE06": 0.7, "DD-r²SCAN": 0.8, "HISS": 0.93}], "agreement": {"margin": 0.03, "all methods": {"on_each_member's_sign": {"agree": 3, "disagree": 0}, "on_each_pair's_order": {"agree": 2, "disagree": 0, "too_close_to_tell": 1}}, "DD-r²SCAN against HSE06": {"on_each_member's_sign": {"agree": 3, "disagree": 0}, "on_each_pair's_order": {"agree": 2, "disagree": 0, "too_close_to_tell": 1}, "mean_difference": 0.08, "mean_absolute_difference_as_percent_of_the_mean_size": 8.8, "mean_absolute_difference_in_changes_between_members_as_percent_of_their_mean_size": 8.3}, "HISS against HSE06": {"on_each_member's_sign": {"agree": 3, "disagree": 0}, "on_each_pair's_order": {"agree": 2, "disagree": 0, "too_close_to_tell": 1}, "mean_difference": 0.157, "mean_absolute_difference_as_percent_of_the_mean_size": 17.2, "mean_absolute_difference_in_changes_between_members_as_percent_of_their_mean_size": 23.3}, "r²SCAN against HSE06": {"on_each_member's_sign": {"agree": 2, "disagree": 0}, "on_each_pair's_order": {"agree": 1, "disagree": 0}, "mean_absolute_difference_as_percent_of_the_mean_size": 10.8, "mean_absolute_difference_in_changes_between_members_as_percent_of_their_mean_size": 21.1}}}, {"quantity": "the classical barrier to capturing a hole, in eV, where the level is in the gap and the curves give one under 2.5", "methods_and_checks": ["DFT, in supercells of 120 to 224 sites, with the screened hybrid HSE06, r²SCAN with 1/ε∞ of exact exchange (DD-r²SCAN), the middle-range hybrid HISS and plain r²SCAN. Each has its own band edges and its own curves, along the line between the two charges' minima. A small v is a vacancy. These missed their lab check: half of 16 in HSE06 were 0.12 to 2.3 eV where the measured activation energy is under 0.09, so a high one doesn't show that the real capture is slow."], "members": [{"member": "Be_Al–v_Al", "note": "Its own record has further notes. HSE06's rests on an extended curve.", "HSE06": 0.0, "HISS": 0.07, "r²SCAN": 0.04}, {"member": "Be_Al–v_N", "HSE06": 0.03, "r²SCAN": 0.02}, {"member": "Be_Al–Ca_Al", "note": "Its own record has further notes. DD-r²SCAN's rests on an extended curve.", "DD-r²SCAN": 0.01, "HISS": 0.04}]}]}